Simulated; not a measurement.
{"formula": "Cs2SrPuO6", "space_group": "Fm-3m", "property": "lattice thermal conductivity", "of": {"temperature_K": 600}, "method": {"name": "the phonons' Boltzmann equation with three-phonon, four-phonon and isotope scattering, and wave-like tunnelling between branches, on forces from r²SCAN", "program": "The DFT code, phono3py 4.13 and FourPhonon 1.3, with our own scripts for the force constants", "known_error": "In our tests near 300 K, some in PBEsol, crystals that were too anharmonic for this method or had imaginary modes came out at 0.3 to 4 times the measured value."}, "notes": ["The crystal is taken as perfectly ordered, and any mixing of its elements on one kind of site, as in a solid solution, would usually lower the conductivity, and greatly if their masses differ widely.", "Pu is taken as one isotope, and the defects that radioactive decay leaves in a real crystal, which lower its conductivity, are left out.", "Wavevectors q are in the reciprocal axes of the conventional cell.", "The vibrations are calculated without spin–orbit coupling, which can shift them with such heavy atoms.", "We haven't tested the vibrations of any compound of Np, Pu, Am or Cm against measurement.", "The remaining notes are on the crystal's structure and ground state.", "The ground state's two gaps alone don't show whether spin–orbit coupling has inverted the bands.", "Where empty 5f levels set the gap, that in r²SCAN can be far narrower than a hybrid functional's, and we haven't tested it against measurement.", "With spin–orbit coupling a gap in r²SCAN is usually too narrow, unless the bands are inverted, so it needn't be nearer the real one than the gap without."], "caution": "Some of these results are doubtful; see the notes after them.", "structure": {"cell": {"a": 9.016}, "sites": [["Cs", "8c", 0.25, 0.25, 0.25], ["Sr", "4a", 0, 0, 0], ["Pu", "4b", 0.5, 0.5, 0.5], ["O", "24e", 0.2814, 0, 0]], "relaxed_in": "r²SCAN", "starting_structure": "a calculated one from the Alexandria database"}, "values": {"conductivity_W_per_m_K": null}, "ground_state": {"method": "r²SCAN", "program": "dft", "energy_above_hull_meV_per_atom": 54, "magnetic_order": "none"}, "notes_on_the_results": {"notes": ["The conductivity isn't settled, since at 600 K the calculated widths of its phonons are on average 10.7% of their frequencies, and we trust this perturbation theory only up to 8%. Without four-phonon scattering, whose calculated rates are unsure once they are so high, the mean width would be 4.6%. The fitted force constants give no imaginary phonon.", "The solution itself came to 1.60 W/(m K), as a mean over directions. That and the figures below may be far off, and count as no values. In our tests, crystals that were too anharmonic mostly came out at 0.4 to 0.9 times their measured conductivities, but CuI at 4 times. The force constants were fitted to the forces in 52 randomly displaced supercells, with Born charges found by perturbation theory with r²SCAN.", "The heat capacity is 2.17 MJ/(m³ K). In displacements as large as classical thermal motion's, the cubic forces are 22% of the harmonic ones. The strongest bonds set that figure, which says little of a loosely held atom. Over all the modes, most of which carry little heat, the phonons' widths are on average 10.7% of their frequencies, and would be 4.6% without four-phonon scattering. Four-phonon collisions make 19% of the scattering of those that carry the heat.", "Half of the heat is carried by phonons below 45 cm⁻¹, and nine tenths below 411, in a spectrum that reaches 712 and whose widest gap runs from 213 to 282. Half is carried by free paths of over 13 nm, in modes that hold 1.1% of the heat capacity. Half is carried by phonons that are faster than 2.1 km/s, and half by those that live longer than 5.7 ps. These medians follow whichever modes still carry the heat, so more scattering can raise them.", "By frequency, in steps of 50 cm⁻¹ from zero, the shares of the heat are 55, 26, 5, 1, 0, 1, 1, 0, 3 and 4%, with 4% above 500. By branch, counted from the lowest at each wavevector, the first 6 carry 23, 22, 26, 0, 0 and 1%, and the other 24 together 28%.", "These are the 8 modes with the largest shares of the heat on this mesh of 729 wavevectors, each with its number of equivalent wavevectors, its frequency, speed and lifetime, and their joint share: branch 3 at q = (1/9, 1/9, 1/9), ×8, 28 cm⁻¹, 4.0 km/s, 22 ps, 11.6%; branch 1 at q = (4/9, 2/9, 0), ×24, 40 cm⁻¹, 2.1 km/s, 15 ps, 4.1%; branch 1 at q = (1/3, 1/9, 1/9), ×24, 30 cm⁻¹, 2.1 km/s, 12 ps, 3.7%; branch 1 at q = (2/9, 2/9, 0), ×12, 26 cm⁻¹, 2.2 km/s, 19 ps, 3.6%; branch 3 at q = (2/9, 2/9, 0), ×12, 46 cm⁻¹, 3.7 km/s, 6.6 ps, 3.6%; branch 3 at q = (2/9, 0, 0), ×6, 34 cm⁻¹, 3.9 km/s, 9.2 ps, 3.2%; branch 3 at q = (1/3, 1/9, 1/9), ×24, 53 cm⁻¹, 3.4 km/s, 4.0 ps, 3.2%; branch 2 at q = (1/3, 1/9, 1/9), ×24, 31 cm⁻¹, 2.1 km/s, 9.6 ps, 3.0%. The modes nearest Γ also stand for the longer waves that the mesh misses, so their shares, and those of the lowest frequencies, depend on the mesh. The four-phonon rates are sampled at random, so the lifetime and share of a mode that is scattered mostly that way can be far off.", "It would be 28% higher without four-phonon scattering, the same with one isotope of each element, and the same by relaxation times. Tunnelling between modes gives 16% of it, or 0.26 W/(m K), which is left out of the shares of the heat above. Our own correction for the longest sound waves, which phono3py's mesh samples poorly, gives 10% of the conductivity. In grains of 100 nm, whose walls scatter every phonon, it is 1.36 W/(m K), or 85% as much. That includes 0.26 W/(m K) of tunnelling, which was calculated again with the walls' scattering added to the modes' widths. Of the heat in those grains, tunnelling aside, half is carried below 52 cm⁻¹ and nine tenths below 435, and the lowest three branches carry 65%. Tunnelling isn't calculated again for the mean values without four-phonon scattering and with one isotope of each element, but is held at 0.26 W/(m K).", "By the fitted force constants, the lowest optical mode at Γ is 82 cm⁻¹, with 100% of its kinetic energy on Cs; and the lowest mode of the waves that double the cell, at L, is 58 cm⁻¹, moving the atoms mostly across the wavevector, with 59% of its kinetic energy on Cs, 30% on Pu and 11% on O. A mode can be low because its atoms are heavy, so these shares needn't show which atom is held most loosely.", "At 600 K its phonons are strongly damped. Heat then also shifts their frequencies, which is left out, and can change the value by a third or more.", "A separate calculation of its harmonic spectrum, by frozen waves, found no imaginary mode at its own wavevectors."]}, "run_times": {"this_property": ["Drawing of randomly displaced supercells: 1 s on 4 vCPUs (AMD EPYC).", "r²SCAN single point, 42 runs: from 26 s (30 atoms, 24 k-points) to 1.7 min (50 atoms, 9 k-points) on 16 vCPUs, summing to 37 min.", "r²SCAN single point, 14 runs: from 56 s (30 atoms, 12 k-points) to 2.6 min (40 atoms, 9 k-points) on 4 vCPUs (Intel Xeon), summing to 23 min.", "r²SCAN DFPT permittivity and Born charges with their ground state (10 atoms, 6×6×6 k-mesh, 6×6×6 k-mesh for the field's response in a reduced basis, 10×10×10 k-mesh for the sum of the electric susceptibility): 33 s on 16 vCPUs (AMD EPYC).", "phono3py and FourPhonon, phonon Boltzmann transport with three-phonon scattering and randomly sampled four-phonon processes, after a fit of force constants to given forces (10 atoms, 729 three-phonon q-points): 62 s on 16 vCPUs (AMD EPYC).", "Together these used 12 vCPU-hours."]}}